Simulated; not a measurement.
{"material": "I4/mcm Ta₂Ni(110) on Pm-3m MgPd(110)", "family": "joints between two conductors", "design": {"substrate": "MgPd", "film": "Ta2Ni", "fit": 1}, "method": "One abrupt interface between two stoichiometric slabs in vacuum, at 0 K, with the film strained to the substrate. Indices are on the axes of each space group's standard setting. Each crystal was relaxed beforehand in r²SCAN+rVV10 in VASP. The learned potential PET-MAD ranked its faces and endings, and with D3 chose the arrangement, and but for magnetic metals and some other magnets set the film's thinning and inner displacements and each slab's far face, which DFT holds as they are. r²SCAN+rVV10 in our DFT code (PAW, 480 eV, dipole correction) relaxed up to 6 Å on each side of the interface, and the same atoms of each slab alone, for up to three pairs of endings. The values are those of the pair with the highest work of separation less the cost of its two cuts, which is the potential's less what the bare slabs gain in DFT.", "check_against_measurements": {"summary": "The works were compared with published values for 30 pairs. The 6 pairs of solid elements, whose values rest on estimated surface energies, were 0.27 J/m² off (root mean square), but the 24 of a metal on a carbide, nitride or boride, mostly measured as liquid drops and then raised by 28% (the median by which the solid metals' calculated surface energies exceed their liquids' measured surface tensions), were 1.3 J/m² too high on average, and their differences hardly beat predicting none (1.15 against 1.26 J/m²). The work functions of 41 faces, nearly all of elements, were 0.31 eV off, and 0.11 eV too low on average. Works between other compounds, and the distance, are unchecked. About a fifth of the library was added after this comparison: most of its magnets, ordered alloys and semimetals, every crystal of over 24 atoms, and those with Pr, Nd or a noble gas.", "properties": {"work of separation": {"bar": "missed, with an error in a change of 1.18 J/m², against a bar of 0.45 and 1.44 for predicting no change", "least_change_taken_as_resolved": "1.45 J/m²"}, "contact potential": {"bar": "missed, with an error in a change of 0.41 eV, against a bar of 0.30 and 0.82 for predicting no change", "least_change_taken_as_resolved": "0.45 eV"}}}, "warnings": ["Nothing tests how far the two crystals would react in time, or whether this interface could be grown. Other faces, endings or oxygen contents can give very different values."], "substrate": {"formula": "MgPd", "space_group": "Pm-3m", "lattice_lengths_A": [3.142, 3.142, 3.142], "face": "(110)", "cells_in_the_ending": 1, "outer_planes_before_relaxing": "MgPd, MgPd at 2.2 Å", "on_the_relaxed_bare_face": "each element's outermost atom lies at a depth of 0.0 Å for Mg and 0.3 Å for Pd", "bare_work_function_eV": 4.19}, "film": {"formula": "Ta2Ni", "space_group": "I4/mcm", "lattice_lengths_A": [6.167, 6.167, 4.831], "face": "(110)", "cells_in_the_ending": 1, "outer_planes_before_relaxing": "Ta₂, Ta at 1.4 Å, Ni₂ at 2.2 Å, Ta at 3.0 Å", "on_the_relaxed_bare_face": "each element's outermost atom lies at a depth of 0.0 Å for Ta and 2.1 Å for Ni", "note": "The lattice lengths are the unstrained crystal's, and the bare levels the strained film's.", "bare_work_function_eV": 3.95}, "fit": "4 cells of Ta₂Ni(110) on 6 of MgPd(110), with [1-10] along [1-10], in 83.8 Å² and 144 atoms; the film is strained by +1.9% and −2.4% in the plane and +0.1% along its normal", "values": {"work_of_separation_J_per_m2": 3.55, "shortest_distance_across_A": 2.58, "contact_potential_eV": -0.24}, "standard_errors": {}, "definitions": {"work_of_separation_J_per_m2": "The energy to part the interface into two relaxed slabs, with the film still strained.", "shortest_distance_across_A": "The shortest distance between an atom of the substrate and one of the film.", "contact_potential_eV": "The film's work function less the substrate's, on the bare faces that join."}, "search": ["the learned potential PET-MAD, with D3's dispersion, relaxed 30 placings of 3 pairs of endings, and has a work of separation of 3.75 J/m² for this one", "MgPd ends, before relaxing and in one cell of its face, in MgPd, MgPd at 2.2 Å", "Ta₂Ni ends, before relaxing and in one cell of its face, in Ta₂, Ta at 1.4 Å, Ni₂ at 2.2 Å, Ta at 3.0 Å"], "other_endings": ["in the same DFT with Ta₂Ni ending in Ta, Ni₂ at 0.8 Å, Ta at 1.6 Å, Ta₂ at 3.0 Å, which ranks 0.60 J/m² behind: contact potential −0.26 eV and work of separation 2.96 J/m², with a bare work function of 3.93 eV for Ta₂Ni and Ta–Pd nearest across (its joined cell's furthest atom, of Pd, moved 0.96 Å)", "in the same DFT with Ta₂Ni ending in Ni₂, Ta at 0.8 Å, Ta₂ at 2.2 Å, which ranks 0.84 J/m² behind: contact potential +0.18 eV and work of separation 2.91 J/m², with a bare work function of 4.36 eV for Ta₂Ni and Ni–Pd nearest across (its joined cell's furthest atom, of Ni, moved 0.40 Å)"], "bonding": "shortest distance across 2.58 Å (Ta–Pd, the film's atom first); contacts within 1.17 times their covalent radii and 0.7 Å of both atoms' shortest: Ta–Pd 11.9 per nm² at 2.58–3.02 Å, Ta–Mg 22.7 per nm² at 2.94–3.54 Å", "structure": {"cell_A": [[0.0, 8.887, 0.0], [-9.427, 0.0, 0.0], [0.0, 0.0, 38.4]], "symbols": "Mg Pd Mg Pd Mg Pd Mg Pd Mg Pd Mg Pd Mg Pd Mg Pd Mg Pd Mg Pd Mg Pd Mg Pd Mg Pd Mg Pd Mg Pd Mg Pd Mg Pd Mg Pd Mg Pd Mg Pd Mg Pd Mg Pd Mg Pd Mg Pd Mg Pd Mg Pd Mg Pd Mg Pd Mg Pd Mg Pd Mg Pd Mg Pd Mg Pd Mg Pd Mg Pd Mg Pd Ta Ni Ni Ta Ta Ta Ta Ni Ni Ta Ta Ta Ta Ni Ni Ta Ta Ta Ta Ni Ni Ta Ta Ta Ta Ni Ni Ta Ta Ta Ta Ni Ni Ta Ta Ta Ta Ni Ni Ta Ta Ta Ta Ni Ni Ta Ta Ta Ta Ni Ni Ta Ta Ta Ta Ni Ni Ta Ta Ta Ta Ni Ni Ta Ta Ta Ta Ni Ni Ta Ta Ta", "substrate_atoms": 72, "positions_from_the_learned_potential_A": [[-6.28, 2.22, 6.85], [-4.71, 0.0, 7.08], [-6.28, 8.89, 9.18], [-4.71, 2.22, 9.14], [-6.28, 2.22, 11.36], [-4.71, 0.0, 11.36], [-6.32, 0.0, 13.57], [-4.72, 2.21, 13.56], [-6.26, 2.24, 15.79], [-4.72, 0.0, 15.68], [-6.23, 0.01, 17.93], [-4.7, 2.19, 18.06], [-6.28, 6.67, 6.85], [-4.71, 4.44, 7.08], [-6.28, 4.44, 9.18], [-4.71, 6.66, 9.14], [-6.28, 6.67, 11.36], [-4.71, 4.44, 11.36], [-6.23, 4.45, 13.59], [-4.72, 6.68, 13.56], [-6.27, 6.66, 15.79], [-4.71, 4.45, 15.98], [-6.47, 4.46, 18.3], [-4.69, 6.71, 18.04], [-3.14, 2.22, 6.85], [-1.57, 0.0, 7.08], [-3.14, 8.89, 9.18], [-1.57, 2.22, 9.14], [-3.14, 2.22, 11.36], [-1.57, 0.0, 11.36], [-3.12, 0.0, 13.57], [-1.59, 2.23, 13.56], [-3.17, 2.25, 15.77], [-1.54, 0.0, 15.77], [-3.19, 0.01, 17.85], [-1.52, 2.23, 17.87], [-3.14, 6.67, 6.85], [-1.57, 4.44, 7.08], [-3.14, 4.44, 9.18], [-1.57, 6.66, 9.14], [-3.14, 6.67, 11.36], [-1.57, 4.44, 11.36], [-3.19, 4.45, 13.58], [-1.59, 6.66, 13.55], [-3.16, 6.65, 15.77], [-1.63, 4.45, 15.72], [-2.94, 4.46, 18.42], [-1.51, 6.69, 17.87], [-0.0, 2.22, 6.85], [-7.86, 0.0, 7.08], [-9.43, 8.89, 9.18], [-7.86, 2.22, 9.14], [0.0, 2.22, 11.36], [-7.86, 0.0, 11.36], [-9.42, 0.0, 13.56], [-7.84, 2.24, 13.56], [-9.42, 2.2, 15.7], [-7.88, 0.01, 15.81], [-0.04, 0.02, 18.47], [-7.93, 2.22, 17.9], [-0.0, 6.67, 6.85], [-7.86, 4.44, 7.08], [-9.43, 4.44, 9.18], [-7.86, 6.66, 9.14], [0.0, 6.67, 11.36], [-7.86, 4.44, 11.36], [-0.01, 4.45, 13.56], [-7.84, 6.66, 13.55], [-9.42, 6.69, 15.69], [-7.8, 4.45, 15.7], [-9.42, 4.45, 17.73], [-7.94, 6.69, 17.9], [-2.47, 0.01, 31.55], [-6.01, 2.23, 31.07], [-3.65, 2.24, 31.07], [-4.83, 0.01, 30.19], [-2.48, 1.41, 28.86], [-2.47, 7.5, 28.86], [-4.83, 0.01, 27.49], [-3.65, 2.23, 26.72], [-6.01, 2.23, 26.72], [-2.47, 0.01, 25.92], [-4.83, 1.4, 24.56], [-4.83, 7.51, 24.56], [-2.48, 0.01, 23.14], [-6.01, 2.21, 22.41], [-3.65, 2.21, 22.41], [-4.82, 0.01, 21.33], [-2.43, 1.42, 20.3], [-2.43, 7.49, 20.3], [-4.83, 4.46, 31.55], [-8.37, 6.68, 31.07], [-6.01, 6.68, 31.07], [-7.19, 4.45, 30.19], [-4.83, 5.85, 28.86], [-4.83, 3.06, 28.86], [-7.19, 4.46, 27.49], [-6.01, 6.68, 26.72], [-8.36, 6.68, 26.72], [-4.83, 4.45, 25.92], [-7.19, 5.85, 24.56], [-7.19, 3.06, 24.55], [-4.84, 4.46, 23.19], [-8.37, 6.67, 22.4], [-6.01, 6.69, 22.41], [-7.21, 4.45, 21.49], [-4.82, 5.81, 20.44], [-4.82, 3.1, 20.44], [-7.19, 0.01, 31.55], [-1.3, 2.23, 31.07], [-8.37, 2.24, 31.07], [-0.12, 0.01, 30.19], [-7.19, 1.41, 28.86], [-7.19, 7.5, 28.86], [-0.12, 0.01, 27.49], [-8.36, 2.23, 26.72], [-1.29, 2.23, 26.72], [-7.18, 0.01, 25.92], [-0.12, 1.4, 24.56], [-0.11, 7.51, 24.56], [-7.17, 0.01, 23.14], [-1.29, 2.23, 22.4], [-8.37, 2.23, 22.4], [-0.12, 0.01, 21.52], [-7.22, 1.4, 20.33], [-7.22, 7.49, 20.33], [-0.12, 4.46, 31.55], [-3.65, 6.68, 31.07], [-1.3, 6.68, 31.07], [-2.47, 4.45, 30.19], [-0.12, 5.85, 28.86], [-0.12, 3.06, 28.86], [-2.47, 4.46, 27.49], [-1.29, 6.68, 26.72], [-3.65, 6.68, 26.72], [-0.12, 4.45, 25.92], [-2.47, 5.85, 24.56], [-2.47, 3.06, 24.56], [-0.11, 4.45, 23.16], [-3.64, 6.7, 22.41], [-1.29, 6.67, 22.4], [-2.45, 4.45, 21.53], [-0.14, 5.85, 20.29], [-0.13, 3.04, 20.28]], "relaxed_positions_A": [[-6.28, 2.22, 6.85], [-4.71, 0.0, 7.08], [-6.28, 8.89, 9.18], [-4.71, 2.22, 9.14], [-6.28, 2.22, 11.36], [-4.71, 0.0, 11.36], [-6.32, 0.0, 13.58], [-4.72, 2.21, 13.56], [-6.28, 2.24, 15.82], [-4.72, 0.0, 15.7], [-6.2, 0.01, 18.0], [-4.68, 2.22, 18.04], [-6.28, 6.67, 6.85], [-4.71, 4.44, 7.08], [-6.28, 4.44, 9.18], [-4.71, 6.66, 9.14], [-6.28, 6.67, 11.36], [-4.71, 4.44, 11.36], [-6.24, 4.45, 13.6], [-4.72, 6.69, 13.56], [-6.28, 6.66, 15.82], [-4.71, 4.45, 15.94], [-6.46, 4.45, 18.32], [-4.68, 6.68, 18.04], [-3.14, 2.22, 6.85], [-1.57, 0.0, 7.08], [-3.14, 8.89, 9.18], [-1.57, 2.22, 9.14], [-3.14, 2.22, 11.36], [-1.57, 0.0, 11.36], [-3.12, 0.0, 13.57], [-1.58, 2.23, 13.56], [-3.15, 2.25, 15.79], [-1.55, 0.0, 15.78], [-3.19, 0.01, 17.9], [-1.52, 2.21, 17.93], [-3.14, 6.67, 6.85], [-1.57, 4.44, 7.08], [-3.14, 4.44, 9.18], [-1.57, 6.66, 9.14], [-3.14, 6.67, 11.36], [-1.57, 4.44, 11.36], [-3.19, 4.45, 13.59], [-1.58, 6.66, 13.55], [-3.15, 6.65, 15.79], [-1.61, 4.45, 15.74], [-2.95, 4.45, 18.46], [-1.52, 6.69, 17.93], [-0.0, 2.22, 6.85], [-7.86, 0.0, 7.08], [-9.43, 8.89, 9.18], [-7.86, 2.22, 9.14], [0.0, 2.22, 11.36], [-7.86, 0.0, 11.36], [-9.42, 0.0, 13.57], [-7.84, 2.24, 13.56], [-9.42, 2.2, 15.73], [-7.87, 0.0, 15.82], [-0.05, 0.01, 18.57], [-7.94, 2.21, 17.96], [-0.0, 6.67, 6.85], [-7.86, 4.44, 7.08], [-9.43, 4.44, 9.18], [-7.86, 6.66, 9.14], [0.0, 6.67, 11.36], [-7.86, 4.44, 11.36], [-0.0, 4.45, 13.57], [-7.84, 6.66, 13.56], [-9.43, 6.7, 15.73], [-7.82, 4.45, 15.73], [-9.42, 4.45, 17.79], [-7.94, 6.7, 17.96], [-2.47, 0.01, 31.68], [-6.01, 2.23, 31.2], [-3.65, 2.23, 31.2], [-4.83, 0.01, 30.32], [-2.48, 1.41, 28.99], [-2.47, 7.5, 28.99], [-4.83, 0.01, 27.62], [-3.65, 2.23, 26.85], [-6.01, 2.23, 26.84], [-2.47, 0.01, 26.05], [-4.83, 1.41, 24.68], [-4.83, 7.5, 24.68], [-2.48, 0.01, 23.24], [-6.01, 2.22, 22.52], [-3.65, 2.21, 22.52], [-4.82, 0.01, 21.47], [-2.42, 1.41, 20.39], [-2.42, 7.49, 20.39], [-4.83, 4.46, 31.68], [-8.37, 6.68, 31.2], [-6.01, 6.68, 31.2], [-7.19, 4.45, 30.32], [-4.83, 5.85, 28.99], [-4.83, 3.06, 28.99], [-7.19, 4.45, 27.62], [-6.01, 6.67, 26.85], [-8.36, 6.67, 26.84], [-4.83, 4.45, 26.05], [-7.19, 5.85, 24.68], [-7.19, 3.05, 24.68], [-4.83, 4.45, 23.26], [-8.37, 6.66, 22.51], [-6.01, 6.69, 22.52], [-7.2, 4.45, 21.56], [-4.82, 5.83, 20.48], [-4.82, 3.07, 20.47], [-7.19, 0.01, 31.68], [-1.3, 2.23, 31.2], [-8.37, 2.23, 31.2], [-0.12, 0.01, 30.32], [-7.19, 1.41, 28.99], [-7.19, 7.5, 28.99], [-0.12, 0.01, 27.62], [-8.36, 2.23, 26.85], [-1.29, 2.23, 26.84], [-7.19, 0.01, 26.05], [-0.12, 1.41, 24.67], [-0.12, 7.5, 24.68], [-7.18, 0.01, 23.24], [-1.29, 2.24, 22.52], [-8.37, 2.24, 22.51], [-0.12, 0.01, 21.62], [-7.23, 1.4, 20.41], [-7.23, 7.5, 20.41], [-0.12, 4.46, 31.68], [-3.65, 6.68, 31.2], [-1.3, 6.68, 31.2], [-2.47, 4.45, 30.32], [-0.12, 5.85, 28.99], [-0.12, 3.06, 28.99], [-2.47, 4.45, 27.62], [-1.3, 6.67, 26.85], [-3.65, 6.67, 26.84], [-0.12, 4.45, 26.05], [-2.47, 5.85, 24.68], [-2.47, 3.05, 24.68], [-0.11, 4.45, 23.25], [-3.65, 6.69, 22.52], [-1.29, 6.67, 22.52], [-2.47, 4.45, 21.6], [-0.13, 5.85, 20.37], [-0.13, 3.05, 20.37]], "largest_force_eV_per_A": 0.031}, "run_times": ["structure search with the learned potential PET-MAD and D3 (144 atoms): 226 s on 16 vCPUs (AMD EPYC).", "r²SCAN+rVV10 relaxation of a slab in our DFT code, 7 runs (72 to 144 atoms): 37 to 495 s each on 16 vCPUs (AMD EPYC, Intel Xeon).", "r²SCAN+rVV10 single point of a slab in our DFT code, 7 runs (72 to 144 atoms): 39 to 406 s each on 16 vCPUs (AMD EPYC)."]}